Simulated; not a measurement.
{"formula": "Mn2CoAl", "space_group": "P4mm", "property": "optical response and colour of a metal", "method": {"name": "r²SCAN", "program": "dft", "known_error": "In our tests on 21 metals, its reflectance near 633 nm missed the measured one by 4 percentage points in the median, but by 19 to 28 in copper, TiN and AuAl₂, and in an earlier test by 38 in VN."}, "notes": ["The spectrum is that of independent particles, without local fields or spin–orbit coupling. The free electrons' damping isn't calculated, but taken as 0.1 eV. The transitions between bands are smeared by 0.1 eV, and their lifetimes, which would smooth peaks and dips, are left out.", "A reflectance is a flat surface's at normal incidence, and the colour is that of its mirror reflection in daylight. They and ε are means over polarisations. The film is free-standing and has that mean ε, and the sunlight is AM1.5G. The sphere is far smaller than the wavelength, and a value for a range is a mean over photon energy. The dip is the lowest clear local minimum from 390 to 750 nm, and its place is only rough.", "These are the figures of the magnetic order that is given, and can change much with that order. The plasma energy and colour can be far off if the moments are false.", "The lowest plasmon is taken as the first energy at which ε₁ rises through zero with an ε₂ under 2, or under 5 if that zero is sharp. The strongest peak of energy loss can lie far higher. Over 8 eV ε₁ often grazes zero, so the plasmon can be many eV wide, and another zero could have counted. Its energy hasn't been tested against measurement.", "The remaining notes are on the crystal's structure and ground state.", "r²SCAN puts the magnetic metals Cr, Fe and Co too low in energy beside many of their compounds, so one that has been made can seem unstable, most of all where that element is among its competing phases.", "r²SCAN can give a metal moments that are too large, or that the real one lacks, and can choose the wrong order.", "r²SCAN's large moments on Mn made several metals' volumes over 5% too large in our tests."], "caution": "The crystal's structure or ground state is in some doubt; see the notes after the results.", "structure": {"cell": {"a": 2.963, "c": 5.829}, "sites": [["Mn", "1a", 0, 0, 0], ["Mn", "1b", 0.5, 0.5, 0.2563], ["Co", "1a", 0, 0, 0.4937], ["Al", "1b", 0.5, 0.5, 0.7214]], "relaxed_in": "r²SCAN", "starting_structure": "a calculated one from the Alexandria database"}, "values": {"unscreened_plasma_energy_of_free_electrons_eV": 3.77, "least_unscreened_plasma_energy_over_polarisations_eV": 2.61, "polarisation_of_plasmon_and_onset": "across c", "lowest_plasmon_eV": 16.53, "interband_onset_eV": null, "reflectance_percent": {"450 nm": 49, "550 nm": 49, "633 nm": 48, "650 nm": 49}, "permittivity_at_633_nm": {"ε1": 6.8, "ε2": 18}, "dip_in_reflectance": {"wavelength_nm": 420, "reflectance_percent": 47}, "interband_ε2": {"0.5 eV": 27, "0.75 eV": 20, "1 eV": 21, "1.25 eV": 18, "1.5 eV": 20, "2 eV": 18, "3 eV": 18, "5 eV": 8.6}, "colour_CIELAB": {"L*": 75, "a*": 0, "b*": 0, "C*": 0}, "sunlight_absorbed_by_an_opaque_piece_percent": 49, "daylight_through_a_10_nm_film_percent": 23, "width_of_hyperbolic_range_eV": 0.0, "absorption_of_a_small_sphere_in_water_um2_per_um3": {"400 to 700 nm": 12, "700 to 1350 nm": 5.3}, "mean_interband_ε2_from_800_to_2500_nm": 21}, "ground_state": {"method": "r²SCAN", "program": "dft", "energy_above_hull_meV_per_atom": 37, "magnetic_order": "ferrimagnetic"}, "notes_on_the_results": {"notes": ["The free electrons' plasma energy is 3.77 eV (4.2 across c and 2.6 along c). The plasmon is given for light polarised across c, where the crystal conducts best. That polarisation's ε₁ first rises through zero at 1.06 eV, but with an ε₂ of 21 that is too damped to count as a plasmon. The lowest zero that is sharp, or has little loss, is the plasmon at 16.53 eV.", "For light polarised across c, the ε₂ of the transitions between bands is already over 1 at 0.3 eV, the lowest energy that is looked at, so no onset is given. A clear window, in which it stays under 1 just above the plasmon, is looked for only where the plasmon lies under 5 eV.", "The absorption of a small sphere of it in water has no strong, clear peak between 0.5 and 5 eV, but rises to 60 μm² per μm³ by 5 eV. The sphere's plasmon needs ε₁ near −3.5 and a small ε₂.", "From 0.49 eV to 1.05 eV, ε₁ is negative for one polarisation and positive for another, and that is the widest of several such stretches. But to count as hyperbolic it has to be larger in size than ε₂ in both, and no such range is 0.05 eV wide. Within that stretch it comes nearest at 0.78 eV, where ε is −8.7 + 22i across c and 9.6 + 24i along c.", "The remaining notes are on the crystal's structure and ground state.", "The crystal lies 37 meV per atom above another structure of this formula, one from our own calculations in space group Fm-3m.", "Another structure of this formula, one from the Materials Project in space group F-43m, lies 8 meV per atom below the crystal."]}, "run_times": {"this_property": ["r²SCAN single point with independent-particle optics (4 atoms, 3,872 k-points, 968-point k-mesh for the optics, 59 bands, k·p interpolation between the k-points, spin-polarised): 1.7 min on 4 vCPUs (AMD EPYC)."]}}